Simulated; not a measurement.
{"formula": "V3GeC", "space_group": "Cmcm", "property": "pair of antisites", "of": {"defect": "Ge and V on each other's sites", "charge": 0}, "method": {"name": "r²SCAN supercell, relaxed in a fixed cell", "program": "dft", "known_error": "It wasn't checked against measurement; in our tests larger cells changed it by up to 0.52 eV, and may change it by more where the two atoms aren't neighbours or leave their sites."}, "notes": ["Two nearby atoms of unlike elements, from among Ge and V, were exchanged in a supercell of 80 atoms that repeats every 9.9 Å, and all atoms were relaxed in the fixed cell.", "An element's sites are numbered in the order in which the structure lists them."], "values": {"energy_to_exchange_two_nearby_atoms_eV": 4.71}, "structure": {"cell": {"a": 3.058, "b": 9.949, "c": 7.819}, "sites": [["V", "4c", 0, 0.0413, 0.25], ["V", "8f", 0, 0.3702, 0.0484], ["Ge", "4c", 0, 0.7438, 0.25], ["C", "4a", 0, 0, 0]], "relaxed_in": "r²SCAN", "starting_structure": "a calculated one from the Materials Project"}, "ground_state": {"method": "r²SCAN", "program": "dft", "energy_above_hull_meV_per_atom": 0, "magnetic_order": "none"}, "notes_on_the_results": {"notes": ["The cheapest pair is Ge–V2 (2.59 Å), whose exchange takes 4.71 eV.", "The mean distance to the atoms that were nearest to each site goes from 2.55 to 2.53 Å with V on Ge's site (7 V and 1 Ge, which end at 2.39 to 2.66 Å) and from 2.04 to 2.11 Å with Ge on V2's site (2 C).", "A learned potential (PET-OMat) gave DFT its first guesses, and found no other low minimum by pushing the atoms around this pair, leaving aside any in which it goes back. Also relaxed: Ge–V1 (2.53 Å), 0.06 eV higher; Ge–V2 (2.53 Å), 0.38 eV higher. Part of that comparison is only on the relaxation's coarser k-points."]}, "run_times": {"this_property": ["The learned potential PET-OMat, relaxations of a supercell with an antisite pair (80 atoms, 3 defect positions): 43 s on 16 vCPUs (AMD EPYC).", "r²SCAN relaxation in a fixed cell, 4 runs (80 atoms, 3×3×3 k-mesh): from 2.2 min (4 steps) to 3.3 min (7 steps) on 16 vCPUs (Intel Xeon), summing to 11 min.", "r²SCAN single point, 8 runs (80 atoms): from 2.4 min to 8.4 min (both of those: 3×3×3 k-mesh, spin-polarised) on 16 vCPUs, summing to 38 min.", "r²SCAN single point (10 atoms, 1,200 k-points): 4 s on one H100 GPU.", "r²SCAN single point (10 atoms, 216 k-points): 31 s on 4 vCPUs (Intel Xeon Platinum 8488C).", "Together these used 14 vCPU-hours and 4 s of an H100.", "Its runs, timed or not, include those on the perfect crystal."]}}